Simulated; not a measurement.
{"formula": "YAgSnS3", "space_group": "C2/m", "property": "refractive index and optical absorption", "method": {"name": "r²SCAN by independent particles, moved to HSE06's gap, without excitons, local fields, phonons or spin–orbit coupling", "program": "dft", "known_error": "In our tests on 54 crystals with direct gaps over 1.2 eV, it missed the refractive index measured below the gap by 3% on average, while Abbe numbers were about a quarter too high, and absorption near the edge was often only half the measured."}, "notes": ["The onsets share the error of HSE06's gap. In our tests on 80 compounds of Cu or Ag, HSE06 missed the measured gap by 0.35 eV on average, and was usually too narrow.", "Coordinates of k are in the reciprocal axes of the conventional cell.", "The remaining notes are on the crystal's structure and ground state.", "r²SCAN puts Cu's and Ag's filled d levels too high, so such a compound's gap is typically 0.6 to 1.1 eV too narrow, and can close."], "caution": "Some of these results are doubtful; see the notes after them.", "structure": {"cell": {"a": 17.248, "b": 3.907, "c": 8.325, "beta": 104.38}, "sites": [["Ag", "4i", 0.025, 0, 0.7153], ["Y", "4i", 0.3355, 0, 0.4106], ["Sn", "4i", 0.3675, 0, 0.9231], ["S", "2a", 0, 0, 0], ["S", "2d", 0, 0.5, 0.5], ["S", "4i", 0.1713, 0, 0.3559], ["S", "4i", 0.1827, 0, 0.8227]], "relaxed_in": "r²SCAN", "starting_structure": "a calculated one from the Open Quantum Materials Database"}, "values": {"refractive_index_at_long_wavelengths": 3.0, "electronic_permittivity": 9.02, "refractive_index_at_589_nm": 3.48, "refractive_index_at_589_nm_by_polarisation": {"at 5° from c": 3.17, "along b": 3.38, "nearly perpendicular to the bc plane": 3.86}, "birefringence_at_long_wavelengths": 0.302, "birefringence_at_589_nm": 0.687, "abbe_number": null, "onset_of_direct_absorption_at_1_per_μm_eV": 1.95, "onset_above_band_gap_eV": 0.45, "onset_of_direct_absorption_at_10_per_μm_eV": 2.71, "direct_absorption_at_589_nm_per_μm": 2.5, "efficiency_of_an_ideal_solar_cell_0.5_μm_thick_by_direct_absorption_percent": 16.9}, "ground_state": {"method": "r²SCAN", "program": "dft", "energy_above_hull_meV_per_atom": 83, "magnetic_order": "none"}, "notes_on_the_results": {"notes": ["Every transition is moved up by 0.49 eV, which makes the least direct gap 1.86 eV, as in HSE06. The band gap in HSE06 is 1.50 eV, and without phonons nothing is absorbed between the two.", "The transition across r²SCAN's least direct gap, at the zone-boundary point k = (1, 0, 0), is weak: its Kane energy 2|p|²/m is 0.52 eV, as a mean over polarisations. The first transition at that point whose mean Kane energy is 1 eV or more lies 0.07 eV higher.", "Some polarisation reaches 1 per μm at 1.93 eV, and at 2.52 eV all of them do, a spread of 0.59 eV. The first polarisation lies at 7° from a and the last at 3° from c, 80° apart.", "Up to 9 eV, the mean ε₂, smoothed by 0.1 eV, has a peak of 13 at 4.3 eV.", "Light of 589 nm lies above the direct gap, so the index there is the real part of a complex one, which we haven't tested and which can change fast with the wavelength. The mean index rises by 0.4451 from 656 to 486 nm, for an Abbe number of 5.6, which doesn't count, since the crystal absorbs at or near those wavelengths.", "Sunlight (AM1.5G) offers 29.0 mA/cm² above the band gap of 1.50 eV, of which a film 500 nm thick on a mirror, with no reflection at its front, absorbs 15.5 by direct transitions. With only the radiative loss of a perfect absorber with that gap, a film's efficiency would be 16.9%. With so indirect a gap a real film also absorbs with a phonon's help, as silicon does, and could be far more efficient."]}, "run_times": {"this_property": ["HSE06 single point with band energies (12 atoms, 80 k-points, bands at 5 k-points): 53 s on 16 vCPUs (Intel Xeon).", "r²SCAN single point with independent-particle optics (12 atoms, 80 k-points, 123 bands, k·p interpolation between the k-points): 1.9 min on 4 vCPUs (Intel Xeon).", "r²SCAN single point with independent-particle optics (12 atoms, 80 k-points, 1 k-point for the optics, 28 empty bands): 38 s on 4 vCPUs (Intel Xeon).", "Together these used 24 vCPU-minutes."]}}